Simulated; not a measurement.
{"material": "amorphous Ga₀.₈La₀.₂O₁.₅ on GaN", "family": "amorphous insulators on GaN and silicon carbide", "design": {"channel": "GaN", "host": "Ga", "guest": "La", "share": 0.2, "nitrogen": 0}, "what": "one periodic stack of amorphous Ga₀.₈La₀.₂O₁.₅ and GaN(0001), with two interfaces", "formula": "Ga160La10H18N120O84", "method": "Quenched from the melt with the learned potential PET-MAD, and partly relaxed in r²SCAN with the channel's inner planes held. The barriers use this stack's line-up, HSE06 edges for the channel, and dielectric-dependent PBE0 edges for the vibrating glass. The channel is two mirrored halves, whose backs are capped with hydrogen and face each other across a gap.", "check_against_measurements": {"summary": "Barriers for holes were compared with 18 photoemission values from three groups, mostly of simple oxides on GaN. A change of insulator within one group's values was 0.63 eV off, against 1.03 eV for predicting no change, but among the metal oxides alone it was hardly better than predicting no change. Barriers for electrons failed the same check (1.6 eV off, no better than no change), and oxynitrides, the interface's own dipole and the other properties are unchecked.", "properties": {"barrier for holes": {"bar": "missed, with an error in a change of 0.63 eV, where 0.5 was allowed and predicting no change gives 1.03", "least_change_taken_as_resolved": "0.65 eV"}}, "failed": {"barrier for electrons": "an error in a change of 1.63 eV, against a bar of 0.50 and 1.60 for predicting no change"}}, "known_limit": "Against 12 measured cases on GaN and SiC, ten of this method's conduction edges were within about 0.8 eV, as often high as low. MgO's was about 3 eV too low, and that of an oxide of Al and Ti 1.5 eV too high. So a change in the barrier for electrons between insulators was no better than predicting none.", "caveats": ["By our own rule, a cell is partly crystallised if its cations' strongest Bragg peak is over half a perfect crystal's. Glassy ones have 0.15 to 0.4 of it, and some lie between.", "The hybrid's gaps of these glasses can miss those of real films by about 2 eV either way. Silica's is 9.9 eV against a measured 8.9 (Afanas'ev and Stesmans, 2000), and MgO's barriers on GaN are 2.3 eV for holes and 0.1 for electrons, against a measured 1.2 and 2.8 (Supardan and colleagues, 2019)."], "against_photoemission": "This very pair wasn't compared. In the check's Ga₂O₃ on GaN, the insulator's conduction edge over the channel's valence edge is 0.38 eV below one group's measured value, and the barrier for holes is within 0.1 eV of one group's measured value. This design may miss by another amount.", "quench_ps": 13.8, "partly_crystallised": false, "strongest_bragg_peak_of_the_cations": 0.245, "barriers_ev": {"electrons": 0.96, "holes": 0.94}, "r2scan_gap_at_one_k_point_ev": 2.359, "largest_force_left_ev_angstrom": 0.143, "structure_from_learned_potential": {"lattice_angstrom": [[9.567, 5.524, 0.0], [-9.567, 5.524, 0.0], [0.0, 0.0, 48.262]], "sites_fractional": [["Ga", 0.9981, 0.4951, 0.5821], ["Ga", 0.1688, 0.8312, 0.5812], ["Ga", 0.0004, 0.9976, 0.5801], ["Ga", 0.1662, 0.3296, 0.5816], ["Ga", 0.3403, 0.6657, 0.5832], ["Ga", 0.3336, 0.1661, 0.5802], ["Ga", 0.5014, 0.5008, 0.5811], ["Ga", 0.6701, 0.8374, 0.58], ["Ga", 0.5004, 0.9987, 0.579], ["Ga", 0.6707, 0.3341, 0.581], ["Ga", 0.8321, 0.6619, 0.5797], ["Ga", 0.8332, 0.1649, 0.5813], ["N", 0.17, 0.6638, 0.5699], ["N", 0.3325, 0.9985, 0.5676], ["N", 0.1669, 0.1649, 0.5677], ["N", 0.3329, 0.4968, 0.5685], ["N", 0.4998, 0.8313, 0.5674], ["N", 0.5018, 0.3332, 0.5686], ["N", 0.6681, 0.6683, 0.5676], ["N", 0.8369, 0.0015, 0.5676], ["N", 0.6671, 0.1666, 0.5675], ["N", 0.836, 0.499, 0.567], ["N", 0.0011, 0.8301, 0.5681], ["N", 0.0007, 0.3298, 0.5681], ["Ga", 0.1673, 0.6659, 0.5284], ["Ga", 0.3329, 0.9997, 0.5272], ["Ga", 0.1667, 0.1669, 0.5273], ["Ga", 0.3331, 0.4997, 0.5279], ["Ga", 0.4993, 0.8323, 0.5272], ["Ga", 0.5006, 0.3336, 0.5277], ["Ga", 0.6668, 0.6669, 0.5273], ["Ga", 0.8338, 0.0006, 0.5272], ["Ga", 0.6672, 0.1671, 0.5273], ["Ga", 0.8341, 0.4997, 0.5271], ["Ga", 0.0003, 0.8329, 0.5274], ["Ga", 0.0002, 0.3328, 0.5278], ["N", 0.0, 0.5, 0.5143], ["N", 0.1667, 0.8333, 0.5143], ["N", 0.0, 0.0, 0.5143], ["N", 0.1667, 0.3333, 0.5143], ["N", 0.3333, 0.6667, 0.5143], ["N", 0.3333, 0.1667, 0.5143], ["N", 0.5, 0.5, 0.5143], ["N", 0.6667, 0.8333, 0.5143], ["N", 0.5, 0.0, 0.5143], ["N", 0.6667, 0.3333, 0.5143], ["N", 0.8333, 0.6667, 0.5143], ["N", 0.8333, 0.1667, 0.5143], ["Ga", 0.0, 0.5, 0.4737], ["Ga", 0.1667, 0.8333, 0.4737], ["Ga", 0.0, 0.0, 0.4737], ["Ga", 0.1667, 0.3333, 0.4737], ["Ga", 0.3333, 0.6667, 0.4737], ["Ga", 0.3333, 0.1667, 0.4737], ["Ga", 0.5, 0.5, 0.4737], ["Ga", 0.6667, 0.8333, 0.4737], ["Ga", 0.5, 0.0, 0.4737], ["Ga", 0.6667, 0.3333, 0.4737], ["Ga", 0.8333, 0.6667, 0.4737], ["Ga", 0.8333, 0.1667, 0.4737], ["N", 0.1667, 0.6667, 0.4605], ["N", 0.3333, 1.0, 0.4605], ["N", 0.1667, 0.1667, 0.4605], ["N", 0.3333, 0.5, 0.4605], ["N", 0.5, 0.8333, 0.4605], ["N", 0.5, 0.3333, 0.4605], ["N", 0.6667, 0.6667, 0.4605], ["N", 0.8333, 1.0, 0.4605], ["N", 0.6667, 0.1667, 0.4605], ["N", 0.8333, 0.5, 0.4605], ["N", 0.0, 0.8333, 0.4605], ["N", 1.0, 0.3333, 0.4605], ["Ga", 0.1667, 0.6667, 0.4199], ["Ga", 0.3333, 1.0, 0.4199], ["Ga", 0.1667, 0.1667, 0.4199], ["Ga", 0.3333, 0.5, 0.4199], ["Ga", 0.5, 0.8333, 0.4199], ["Ga", 0.5, 0.3333, 0.4199], ["Ga", 0.6667, 0.6667, 0.4199], ["Ga", 0.8333, 1.0, 0.4199], ["Ga", 0.6667, 0.1667, 0.4199], ["Ga", 0.8333, 0.5, 0.4199], ["Ga", 0.0, 0.8333, 0.4199], ["Ga", 1.0, 0.3333, 0.4199], ["N", 0.0, 0.5, 0.4067], ["N", 0.1667, 0.8333, 0.4067], ["N", 0.0, 0.0, 0.4067], ["N", 0.1667, 0.3333, 0.4067], ["N", 0.3333, 0.6667, 0.4067], ["N", 0.3333, 0.1667, 0.4067], ["N", 0.5, 0.5, 0.4067], ["N", 0.6667, 0.8333, 0.4067], ["N", 0.5, 0.0, 0.4067], ["N", 0.6667, 0.3333, 0.4067], ["N", 0.8333, 0.6667, 0.4067], ["N", 0.8333, 0.1667, 0.4067], ["Ga", 0.0, 0.5, 0.3661], ["Ga", 0.1667, 0.8333, 0.3661], ["Ga", 0.0, 0.0, 0.3661], ["Ga", 0.1667, 0.3333, 0.3661], ["Ga", 0.3333, 0.6667, 0.3661], ["Ga", 0.3333, 0.1667, 0.3661], ["Ga", 0.5, 0.5, 0.3661], ["Ga", 0.6667, 0.8333, 0.3661], ["Ga", 0.5, 0.0, 0.3661], ["Ga", 0.6667, 0.3333, 0.3661], ["Ga", 0.8333, 0.6667, 0.3661], ["Ga", 0.8333, 0.1667, 0.3661], ["N", 0.1667, 0.6667, 0.3528], ["N", 0.3333, 1.0, 0.3528], ["N", 0.1667, 0.1667, 0.3528], ["N", 0.3333, 0.5, 0.3528], ["N", 0.5, 0.8333, 0.3528], ["N", 0.5, 0.3333, 0.3528], ["N", 0.6667, 0.6667, 0.3528], ["N", 0.8333, 1.0, 0.3528], ["N", 0.6667, 0.1667, 0.3528], ["N", 0.8333, 0.5, 0.3528], ["N", 0.0, 0.8333, 0.3528], ["N", 1.0, 0.3333, 0.3528], ["H", 0.3333, 1.0, 0.3317], ["H", 0.1667, 0.1667, 0.3317], ["H", 0.3333, 0.5, 0.3317], ["H", 0.5, 0.8333, 0.3317], ["H", 0.6667, 0.6667, 0.3317], ["H", 0.6667, 0.1667, 0.3317], ["H", 0.8333, 0.5, 0.3317], ["H", 0.0, 0.8333, 0.3317], ["H", 1.0, 0.3333, 0.3317], ["Ga", 0.0023, 0.5007, 0.9983], ["Ga", 0.167, 0.833, 0.0027], ["Ga", 0.9958, 0.9989, 0.0014], ["Ga", 0.1681, 0.3323, 0.0036], ["Ga", 0.3343, 0.6654, 0.9995], ["Ga", 0.3328, 0.169, 0.0031], ["Ga", 0.5058, 0.5028, 0.9972], ["Ga", 0.6648, 0.8308, 0.0005], ["Ga", 0.5008, 0.0023, 0.0016], ["Ga", 0.6687, 0.3383, 0.9999], ["Ga", 0.8378, 0.6693, 0.9994], ["Ga", 0.8321, 0.1674, 0.0], ["N", 0.1676, 0.665, 0.0134], ["N", 0.3348, 0.0022, 0.0145], ["N", 0.1634, 0.1635, 0.0147], ["N", 0.3384, 0.5003, 0.0132], ["N", 0.4983, 0.8338, 0.0129], ["N", 0.5014, 0.3357, 0.013], ["N", 0.6696, 0.6675, 0.0132], ["N", 0.8305, 0.0008, 0.0135], ["N", 0.6678, 0.1702, 0.0131], ["N", 0.8372, 0.5005, 0.0131], ["N", 0.0009, 0.8361, 0.0137], ["N", 0.9986, 0.3326, 0.013], ["Ga", 0.1667, 0.6654, 0.0538], ["Ga", 0.3337, 0.0001, 0.0546], ["Ga", 0.1659, 0.1658, 0.0549], ["Ga", 0.3357, 0.501, 0.0537], ["Ga", 0.4996, 0.8329, 0.0537], ["Ga", 0.5012, 0.3351, 0.0537], ["Ga", 0.667, 0.6662, 0.0534], ["Ga", 0.8327, 0.0001, 0.054], ["Ga", 0.6672, 0.1678, 0.0538], ["Ga", 0.8344, 0.5003, 0.0534], ["Ga", 0.9993, 0.8332, 0.0541], ["Ga", 0.999, 0.3336, 0.0538], ["N", 0.0, 0.5, 0.0671], ["N", 0.1667, 0.8333, 0.0671], ["N", 0.0, 0.0, 0.0671], ["N", 0.1667, 0.3333, 0.0671], ["N", 0.3333, 0.6667, 0.0671], ["N", 0.3333, 0.1667, 0.0671], ["N", 0.5, 0.5, 0.0671], ["N", 0.6667, 0.8333, 0.0671], ["N", 0.5, 0.0, 0.0671], ["N", 0.6667, 0.3333, 0.0671], ["N", 0.8333, 0.6667, 0.0671], ["N", 0.8333, 0.1667, 0.0671], ["Ga", 0.0, 0.5, 0.1076], ["Ga", 0.1667, 0.8333, 0.1076], ["Ga", 0.0, 0.0, 0.1076], ["Ga", 0.1667, 0.3333, 0.1076], ["Ga", 0.3333, 0.6667, 0.1076], ["Ga", 0.3333, 0.1667, 0.1076], ["Ga", 0.5, 0.5, 0.1076], ["Ga", 0.6667, 0.8333, 0.1076], ["Ga", 0.5, 0.0, 0.1076], ["Ga", 0.6667, 0.3333, 0.1076], ["Ga", 0.8333, 0.6667, 0.1076], ["Ga", 0.8333, 0.1667, 0.1076], ["N", 0.1667, 0.6667, 0.1209], ["N", 0.3333, 1.0, 0.1209], ["N", 0.1667, 0.1667, 0.1209], ["N", 0.3333, 0.5, 0.1209], ["N", 0.5, 0.8333, 0.1209], ["N", 0.5, 0.3333, 0.1209], ["N", 0.6667, 0.6667, 0.1209], ["N", 0.8333, 1.0, 0.1209], ["N", 0.6667, 0.1667, 0.1209], ["N", 0.8333, 0.5, 0.1209], ["N", 0.0, 0.8333, 0.1209], ["N", 1.0, 0.3333, 0.1209], ["Ga", 0.1667, 0.6667, 0.1614], ["Ga", 0.3333, 1.0, 0.1614], ["Ga", 0.1667, 0.1667, 0.1614], ["Ga", 0.3333, 0.5, 0.1614], ["Ga", 0.5, 0.8333, 0.1614], ["Ga", 0.5, 0.3333, 0.1614], ["Ga", 0.6667, 0.6667, 0.1614], ["Ga", 0.8333, 1.0, 0.1614], ["Ga", 0.6667, 0.1667, 0.1614], ["Ga", 0.8333, 0.5, 0.1614], ["Ga", 0.0, 0.8333, 0.1614], ["Ga", 1.0, 0.3333, 0.1614], ["N", 0.0, 0.5, 0.1747], ["N", 0.1667, 0.8333, 0.1747], ["N", 0.0, 0.0, 0.1747], ["N", 0.1667, 0.3333, 0.1747], ["N", 0.3333, 0.6667, 0.1747], ["N", 0.3333, 0.1667, 0.1747], ["N", 0.5, 0.5, 0.1747], ["N", 0.6667, 0.8333, 0.1747], ["N", 0.5, 0.0, 0.1747], ["N", 0.6667, 0.3333, 0.1747], ["N", 0.8333, 0.6667, 0.1747], ["N", 0.8333, 0.1667, 0.1747], ["Ga", 0.0, 0.5, 0.2153], ["Ga", 0.1667, 0.8333, 0.2153], ["Ga", 0.0, 0.0, 0.2153], ["Ga", 0.1667, 0.3333, 0.2153], ["Ga", 0.3333, 0.6667, 0.2153], ["Ga", 0.3333, 0.1667, 0.2153], ["Ga", 0.5, 0.5, 0.2153], ["Ga", 0.6667, 0.8333, 0.2153], ["Ga", 0.5, 0.0, 0.2153], ["Ga", 0.6667, 0.3333, 0.2153], ["Ga", 0.8333, 0.6667, 0.2153], ["Ga", 0.8333, 0.1667, 0.2153], ["N", 0.1667, 0.6667, 0.2285], ["N", 0.3333, 1.0, 0.2285], ["N", 0.1667, 0.1667, 0.2285], ["N", 0.3333, 0.5, 0.2285], ["N", 0.5, 0.8333, 0.2285], ["N", 0.5, 0.3333, 0.2285], ["N", 0.6667, 0.6667, 0.2285], ["N", 0.8333, 1.0, 0.2285], ["N", 0.6667, 0.1667, 0.2285], ["N", 0.8333, 0.5, 0.2285], ["N", 0.0, 0.8333, 0.2285], ["N", 1.0, 0.3333, 0.2285], ["H", 0.3333, 1.0, 0.2497], ["H", 0.1667, 0.1667, 0.2497], ["H", 0.3333, 0.5, 0.2497], ["H", 0.5, 0.8333, 0.2497], ["H", 0.6667, 0.6667, 0.2497], ["H", 0.6667, 0.1667, 0.2497], ["H", 0.8333, 0.5, 0.2497], ["H", 0.0, 0.8333, 0.2497], ["H", 1.0, 0.3333, 0.2497], ["Ga", 0.6214, 0.036, 0.8411], ["O", 0.8336, 0.4975, 0.7587], ["O", 0.667, 0.8415, 0.9627], ["O", 0.9928, 0.0038, 0.8658], ["Ga", 0.5809, 0.9401, 0.7796], ["Ga", 0.3266, 0.0092, 0.951], ["Ga", 0.1424, 0.3035, 0.8925], ["O", 0.8385, 0.6599, 0.6185], ["O", 0.3026, 0.152, 0.9644], ["Ga", 0.1126, 0.9734, 0.7598], ["O", 0.5449, 0.8424, 0.6626], ["O", 0.3501, 0.5103, 0.8131], ["O", 0.6963, 0.3635, 0.6188], ["O", 0.4851, 0.9925, 0.6174], ["O", 0.8016, 0.1488, 0.9603], ["La", 0.2567, 0.2875, 0.7865], ["O", 0.6369, 0.6129, 0.7619], ["Ga", 0.9715, 0.4417, 0.76], ["Ga", 0.6688, 0.5076, 0.637], ["Ga", 0.1285, 0.9989, 0.8891], ["O", 0.2143, 0.4653, 0.9127], ["O", 0.1078, 0.1378, 0.7473], ["O", 0.5361, 0.0218, 0.8073], ["O", 0.735, 0.9092, 0.7859], ["O", 0.9713, 0.4641, 0.8395], ["O", 0.8505, 0.526, 0.9153], ["O", 0.5108, 0.4338, 0.8557], ["O", 0.2597, 0.7162, 0.8287], ["O", 0.8022, 0.154, 0.6191], ["Ga", 0.6742, 0.5137, 0.8343], ["O", 0.4371, 0.6583, 0.8718], ["O", 0.1599, 0.5631, 0.771], ["O", 0.7224, 0.3346, 0.7115], ["O", 0.2777, 0.073, 0.8645], ["La", 0.0909, 0.6963, 0.9276], ["O", 0.1503, 0.1405, 0.6725], ["O", 0.3631, 0.6498, 0.6213], ["O", 0.1546, 0.1588, 0.9113], ["O", 0.7629, 0.9431, 0.911], ["O", 0.003, 0.8201, 0.9025], ["Ga", 0.4546, 0.7682, 0.695], ["O", 0.1154, 0.0387, 0.7976], ["O", 0.0486, 0.5408, 0.7227], ["O", 0.4658, 0.7449, 0.7824], ["O", 0.4652, 0.1344, 0.7184], ["Ga", 0.7522, 0.7666, 0.6915], ["O", 0.9423, 0.3806, 0.669], ["O", 0.0552, 0.7973, 0.8291], ["O", 0.9528, 0.2289, 0.8885], ["O", 0.1696, 0.32, 0.965], ["Ga", 0.9077, 0.3774, 0.7055], ["O", 0.0368, 0.5003, 0.9604], ["O", 0.6668, 0.8607, 0.6178], ["O", 0.1638, 0.9647, 0.7184], ["Ga", 0.1569, 0.1643, 0.9488], ["O", 0.6353, 0.0541, 0.7503], ["O", 0.6819, 0.6747, 0.8211], ["O", 0.7472, 0.9798, 0.8483], ["O", 0.9883, 0.4635, 0.6193], ["O", 0.337, 0.6396, 0.9616], ["Ga", 0.2899, 0.6284, 0.7991], ["O", 0.8789, 0.9453, 0.7027], ["La", 0.845, 0.3657, 0.883], ["La", 0.3044, 0.2402, 0.7156], ["O", 0.6794, 0.152, 0.6626], ["Ga", 0.8322, 0.6637, 0.8935], ["Ga", 0.5556, 0.1811, 0.6827], ["Ga", 0.8198, 0.3501, 0.8175], ["O", 0.6772, 0.345, 0.9606], ["Ga", 0.1601, 0.1518, 0.6347], ["O", 0.3977, 0.8176, 0.9091], ["O", 0.3524, 0.8009, 0.7223], ["O", 0.3147, 0.147, 0.6189], ["Ga", 0.6816, 0.4703, 0.7], ["La", 0.288, 0.9738, 0.8166], ["O", 0.6217, 0.3808, 0.6669], ["Ga", 0.3567, 0.2503, 0.852], ["La", 0.8569, 0.055, 0.7441], ["O", 0.5423, 0.516, 0.9599], ["O", 0.273, 0.9521, 0.765], ["O", 0.9854, 0.0242, 0.9623], ["La", 0.6144, 0.2627, 0.7615], ["O", 0.3239, 0.4946, 0.7418], ["O", 0.4104, 0.279, 0.7588], ["O", 0.593, 0.7479, 0.714], ["Ga", 0.5445, 0.698, 0.637], ["Ga", 0.8249, 0.6532, 0.7513], ["O", 0.9673, 0.81, 0.6692], ["O", 0.3781, 0.2201, 0.8161], ["Ga", 0.3961, 0.514, 0.8498], ["Ga", 0.8147, 0.9926, 0.9465], ["Ga", 0.7081, 0.5291, 0.9443], ["O", 0.169, 0.8446, 0.6209], ["O", 0.0118, 0.9881, 0.6189], ["Ga", 0.3394, 0.0029, 0.6342], ["O", 0.2995, 0.5911, 0.6901], ["Ga", 0.3264, 0.9523, 0.7281], ["Ga", 0.1833, 0.4776, 0.9491], ["O", 0.818, 0.5782, 0.8602], ["O", 0.4527, 0.9504, 0.8616], ["Ga", 0.6151, 0.7128, 0.79], ["O", 0.5147, 0.4453, 0.7118], ["O", 0.7179, 0.2258, 0.8467], ["O", 0.6574, 0.6569, 0.6615], ["O", 0.8647, 0.6623, 0.9626], ["Ga", 0.5092, 0.5775, 0.7334], ["O", 0.2942, 0.9947, 0.914], ["O", 0.5287, 0.526, 0.6191], ["O", 0.9304, 0.8287, 0.764], ["Ga", 0.4542, 0.0008, 0.8988], ["Ga", 0.3357, 0.748, 0.871], ["Ga", 0.6612, 0.1821, 0.9464], ["O", 0.3778, 0.0485, 0.6697], ["Ga", 0.8172, 0.3119, 0.6384], ["Ga", 0.049, 0.9658, 0.6902], ["O", 0.6936, 0.4063, 0.8086], ["Ga", 0.2326, 0.5916, 0.7293], ["O", 0.1656, 0.3085, 0.6205], ["O", 0.1446, 0.6733, 0.8787], ["La", 0.9112, 0.8964, 0.8218], ["Ga", 0.9914, 0.8176, 0.6328], ["La", 0.1691, 0.4901, 0.6489], ["O", 0.4977, 0.0373, 0.963], ["La", 0.5178, 0.6947, 0.9249], ["Ga", 0.0692, 0.6536, 0.8431], ["O", 0.7967, 0.6483, 0.7125], ["O", 0.6754, 0.6197, 0.9129], ["O", 0.623, 0.1576, 0.9091], ["O", 0.9325, 0.2828, 0.734], ["O", 0.8677, 0.297, 0.7859], ["O", 0.2454, 0.3336, 0.8606], ["Ga", 0.638, 0.0015, 0.6379], ["O", 0.1886, 0.8466, 0.965], ["Ga", 0.8565, 0.037, 0.8797]]}, "structure_after_r2scan": {"lattice_angstrom": [[9.567, 5.524, 0.0], [-9.567, 5.524, 0.0], [0.0, 0.0, 48.262]], "sites_fractional": [["Ga", 0.9964, 0.4951, 0.5818], ["Ga", 0.1677, 0.8313, 0.5809], ["Ga", 0.999, 0.9972, 0.5803], ["Ga", 0.1648, 0.3296, 0.5819], ["Ga", 0.3384, 0.6658, 0.5832], ["Ga", 0.3322, 0.166, 0.5807], ["Ga", 0.4996, 0.5012, 0.581], ["Ga", 0.6685, 0.8377, 0.5803], ["Ga", 0.4991, 0.9989, 0.5792], ["Ga", 0.6691, 0.3343, 0.5812], ["Ga", 0.8305, 0.6621, 0.5799], ["Ga", 0.8318, 0.1653, 0.5817], ["N", 0.1686, 0.6638, 0.5696], ["N", 0.3315, 0.9992, 0.5675], ["N", 0.1657, 0.1648, 0.5678], ["N", 0.3313, 0.4969, 0.5684], ["N", 0.4985, 0.8316, 0.5673], ["N", 0.5002, 0.3332, 0.5687], ["N", 0.667, 0.6691, 0.5676], ["N", 0.8357, 0.0018, 0.5677], ["N", 0.6661, 0.167, 0.5676], ["N", 0.8343, 0.4992, 0.5669], ["N", 0.9997, 0.8301, 0.568], ["N", 0.9994, 0.3296, 0.5681], ["Ga", 0.1672, 0.6658, 0.5284], ["Ga", 0.333, 1.0, 0.5273], ["Ga", 0.1666, 0.167, 0.5275], ["Ga", 0.3328, 0.4996, 0.528], ["Ga", 0.4992, 0.8324, 0.5273], ["Ga", 0.5004, 0.3335, 0.5279], ["Ga", 0.6668, 0.6672, 0.5274], ["Ga", 0.8337, 0.0007, 0.5275], ["Ga", 0.6671, 0.1673, 0.5275], ["Ga", 0.8339, 0.4998, 0.5272], ["Ga", 1.0, 0.8328, 0.5275], ["Ga", 0.0, 0.3326, 0.5279], ["N", 0.0, 0.5, 0.5143], ["N", 0.1667, 0.8333, 0.5143], ["N", 0.0, 0.0, 0.5143], ["N", 0.1667, 0.3333, 0.5143], ["N", 0.3333, 0.6667, 0.5143], ["N", 0.3333, 0.1667, 0.5143], ["N", 0.5, 0.5, 0.5143], ["N", 0.6667, 0.8333, 0.5143], ["N", 0.5, 0.0, 0.5143], ["N", 0.6667, 0.3333, 0.5143], ["N", 0.8333, 0.6667, 0.5143], ["N", 0.8333, 0.1667, 0.5143], ["Ga", 0.0, 0.5, 0.4737], ["Ga", 0.1667, 0.8333, 0.4737], ["Ga", 0.0, 0.0, 0.4737], ["Ga", 0.1667, 0.3333, 0.4737], ["Ga", 0.3333, 0.6667, 0.4737], ["Ga", 0.3333, 0.1667, 0.4737], ["Ga", 0.5, 0.5, 0.4737], ["Ga", 0.6667, 0.8333, 0.4737], ["Ga", 0.5, 0.0, 0.4737], ["Ga", 0.6667, 0.3333, 0.4737], ["Ga", 0.8333, 0.6667, 0.4737], ["Ga", 0.8333, 0.1667, 0.4737], ["N", 0.1667, 0.6667, 0.4605], ["N", 0.3333, 1.0, 0.4605], ["N", 0.1667, 0.1667, 0.4605], ["N", 0.3333, 0.5, 0.4605], ["N", 0.5, 0.8333, 0.4605], ["N", 0.5, 0.3333, 0.4605], ["N", 0.6667, 0.6667, 0.4605], ["N", 0.8333, 1.0, 0.4605], ["N", 0.6667, 0.1667, 0.4605], ["N", 0.8333, 0.5, 0.4605], ["N", 0.0, 0.8333, 0.4605], ["N", 1.0, 0.3333, 0.4605], ["Ga", 0.1667, 0.6667, 0.4199], ["Ga", 0.3333, 1.0, 0.4199], ["Ga", 0.1667, 0.1667, 0.4199], ["Ga", 0.3333, 0.5, 0.4199], ["Ga", 0.5, 0.8333, 0.4199], ["Ga", 0.5, 0.3333, 0.4199], ["Ga", 0.6667, 0.6667, 0.4199], ["Ga", 0.8333, 1.0, 0.4199], ["Ga", 0.6667, 0.1667, 0.4199], ["Ga", 0.8333, 0.5, 0.4199], ["Ga", 0.0, 0.8333, 0.4199], ["Ga", 1.0, 0.3333, 0.4199], ["N", 0.0, 0.5, 0.4067], ["N", 0.1667, 0.8333, 0.4067], ["N", 0.0, 0.0, 0.4067], ["N", 0.1667, 0.3333, 0.4067], ["N", 0.3333, 0.6667, 0.4067], ["N", 0.3333, 0.1667, 0.4067], ["N", 0.5, 0.5, 0.4067], ["N", 0.6667, 0.8333, 0.4067], ["N", 0.5, 0.0, 0.4067], ["N", 0.6667, 0.3333, 0.4067], ["N", 0.8333, 0.6667, 0.4067], ["N", 0.8333, 0.1667, 0.4067], ["Ga", 0.0, 0.5, 0.3661], ["Ga", 0.1667, 0.8333, 0.3661], ["Ga", 0.0, 0.0, 0.3661], ["Ga", 0.1667, 0.3333, 0.3661], ["Ga", 0.3333, 0.6667, 0.3661], ["Ga", 0.3333, 0.1667, 0.3661], ["Ga", 0.5, 0.5, 0.3661], ["Ga", 0.6667, 0.8333, 0.3661], ["Ga", 0.5, 0.0, 0.3661], ["Ga", 0.6667, 0.3333, 0.3661], ["Ga", 0.8333, 0.6667, 0.3661], ["Ga", 0.8333, 0.1667, 0.3661], ["N", 0.1667, 0.6667, 0.3528], ["N", 0.3333, 1.0, 0.3528], ["N", 0.1667, 0.1667, 0.3528], ["N", 0.3333, 0.5, 0.3528], ["N", 0.5, 0.8333, 0.3528], ["N", 0.5, 0.3333, 0.3528], ["N", 0.6667, 0.6667, 0.3528], ["N", 0.8333, 1.0, 0.3528], ["N", 0.6667, 0.1667, 0.3528], ["N", 0.8333, 0.5, 0.3528], ["N", 0.0, 0.8333, 0.3528], ["N", 1.0, 0.3333, 0.3528], ["H", 0.3333, 1.0, 0.3317], ["H", 0.1667, 0.1667, 0.3317], ["H", 0.3333, 0.5, 0.3317], ["H", 0.5, 0.8333, 0.3317], ["H", 0.6667, 0.6667, 0.3317], ["H", 0.6667, 0.1667, 0.3317], ["H", 0.8333, 0.5, 0.3317], ["H", 0.0, 0.8333, 0.3317], ["H", 1.0, 0.3333, 0.3317], ["Ga", 0.0015, 0.5018, 0.9983], ["Ga", 0.167, 0.8338, 0.0023], ["Ga", 0.9949, 0.9994, 0.0011], ["Ga", 0.1676, 0.3331, 0.0033], ["Ga", 0.3338, 0.666, 0.9992], ["Ga", 0.3319, 0.1697, 0.0028], ["Ga", 0.5051, 0.5032, 0.9971], ["Ga", 0.6639, 0.831, 0.0004], ["Ga", 0.5003, 0.0034, 0.0014], ["Ga", 0.6685, 0.339, 0.9996], ["Ga", 0.8371, 0.6697, 0.9993], ["Ga", 0.8316, 0.168, 0.9998], ["N", 0.1675, 0.666, 0.0134], ["N", 0.3345, 0.0032, 0.0145], ["N", 0.1627, 0.1643, 0.0146], ["N", 0.3378, 0.5009, 0.0132], ["N", 0.4977, 0.8346, 0.0128], ["N", 0.501, 0.3358, 0.013], ["N", 0.6691, 0.6681, 0.0133], ["N", 0.83, 0.0014, 0.0135], ["N", 0.6677, 0.1709, 0.0132], ["N", 0.8367, 0.5012, 0.0131], ["N", 0.0009, 0.837, 0.0136], ["N", 0.9983, 0.3333, 0.013], ["Ga", 0.1667, 0.6657, 0.0536], ["Ga", 0.3336, 0.0003, 0.0545], ["Ga", 0.1657, 0.1659, 0.0547], ["Ga", 0.3356, 0.5011, 0.0535], ["Ga", 0.4994, 0.833, 0.0535], ["Ga", 0.5011, 0.335, 0.0535], ["Ga", 0.667, 0.6664, 0.0533], ["Ga", 0.8326, 0.0002, 0.0538], ["Ga", 0.6671, 0.1679, 0.0537], ["Ga", 0.8343, 0.5003, 0.0533], ["Ga", 0.9993, 0.8333, 0.0539], ["Ga", 0.9989, 0.3337, 0.0536], ["N", 0.0, 0.5, 0.0671], ["N", 0.1667, 0.8333, 0.0671], ["N", 0.0, 0.0, 0.0671], ["N", 0.1667, 0.3333, 0.0671], ["N", 0.3333, 0.6667, 0.0671], ["N", 0.3333, 0.1667, 0.0671], ["N", 0.5, 0.5, 0.0671], ["N", 0.6667, 0.8333, 0.0671], ["N", 0.5, 0.0, 0.0671], ["N", 0.6667, 0.3333, 0.0671], ["N", 0.8333, 0.6667, 0.0671], ["N", 0.8333, 0.1667, 0.0671], ["Ga", 0.0, 0.5, 0.1076], ["Ga", 0.1667, 0.8333, 0.1076], ["Ga", 0.0, 0.0, 0.1076], ["Ga", 0.1667, 0.3333, 0.1076], ["Ga", 0.3333, 0.6667, 0.1076], ["Ga", 0.3333, 0.1667, 0.1076], ["Ga", 0.5, 0.5, 0.1076], ["Ga", 0.6667, 0.8333, 0.1076], ["Ga", 0.5, 0.0, 0.1076], ["Ga", 0.6667, 0.3333, 0.1076], ["Ga", 0.8333, 0.6667, 0.1076], ["Ga", 0.8333, 0.1667, 0.1076], ["N", 0.1667, 0.6667, 0.1209], ["N", 0.3333, 1.0, 0.1209], ["N", 0.1667, 0.1667, 0.1209], ["N", 0.3333, 0.5, 0.1209], ["N", 0.5, 0.8333, 0.1209], ["N", 0.5, 0.3333, 0.1209], ["N", 0.6667, 0.6667, 0.1209], ["N", 0.8333, 1.0, 0.1209], ["N", 0.6667, 0.1667, 0.1209], ["N", 0.8333, 0.5, 0.1209], ["N", 0.0, 0.8333, 0.1209], ["N", 1.0, 0.3333, 0.1209], ["Ga", 0.1667, 0.6667, 0.1614], ["Ga", 0.3333, 1.0, 0.1614], ["Ga", 0.1667, 0.1667, 0.1614], ["Ga", 0.3333, 0.5, 0.1614], ["Ga", 0.5, 0.8333, 0.1614], ["Ga", 0.5, 0.3333, 0.1614], ["Ga", 0.6667, 0.6667, 0.1614], ["Ga", 0.8333, 1.0, 0.1614], ["Ga", 0.6667, 0.1667, 0.1614], ["Ga", 0.8333, 0.5, 0.1614], ["Ga", 0.0, 0.8333, 0.1614], ["Ga", 1.0, 0.3333, 0.1614], ["N", 0.0, 0.5, 0.1747], ["N", 0.1667, 0.8333, 0.1747], ["N", 0.0, 0.0, 0.1747], ["N", 0.1667, 0.3333, 0.1747], ["N", 0.3333, 0.6667, 0.1747], ["N", 0.3333, 0.1667, 0.1747], ["N", 0.5, 0.5, 0.1747], ["N", 0.6667, 0.8333, 0.1747], ["N", 0.5, 0.0, 0.1747], ["N", 0.6667, 0.3333, 0.1747], ["N", 0.8333, 0.6667, 0.1747], ["N", 0.8333, 0.1667, 0.1747], ["Ga", 0.0, 0.5, 0.2153], ["Ga", 0.1667, 0.8333, 0.2153], ["Ga", 0.0, 0.0, 0.2153], ["Ga", 0.1667, 0.3333, 0.2153], ["Ga", 0.3333, 0.6667, 0.2153], ["Ga", 0.3333, 0.1667, 0.2153], ["Ga", 0.5, 0.5, 0.2153], ["Ga", 0.6667, 0.8333, 0.2153], ["Ga", 0.5, 0.0, 0.2153], ["Ga", 0.6667, 0.3333, 0.2153], ["Ga", 0.8333, 0.6667, 0.2153], ["Ga", 0.8333, 0.1667, 0.2153], ["N", 0.1667, 0.6667, 0.2285], ["N", 0.3333, 1.0, 0.2285], ["N", 0.1667, 0.1667, 0.2285], ["N", 0.3333, 0.5, 0.2285], ["N", 0.5, 0.8333, 0.2285], ["N", 0.5, 0.3333, 0.2285], ["N", 0.6667, 0.6667, 0.2285], ["N", 0.8333, 1.0, 0.2285], ["N", 0.6667, 0.1667, 0.2285], ["N", 0.8333, 0.5, 0.2285], ["N", 0.0, 0.8333, 0.2285], ["N", 1.0, 0.3333, 0.2285], ["H", 0.3333, 1.0, 0.2497], ["H", 0.1667, 0.1667, 0.2497], ["H", 0.3333, 0.5, 0.2497], ["H", 0.5, 0.8333, 0.2497], ["H", 0.6667, 0.6667, 0.2497], ["H", 0.6667, 0.1667, 0.2497], ["H", 0.8333, 0.5, 0.2497], ["H", 0.0, 0.8333, 0.2497], ["H", 1.0, 0.3333, 0.2497], ["Ga", 0.6097, 0.042, 0.8402], ["O", 0.8171, 0.4991, 0.7581], ["O", 0.6646, 0.8417, 0.9627], ["O", 0.9769, 0.0019, 0.8657], ["Ga", 0.5691, 0.9444, 0.7788], ["Ga", 0.3263, 0.0116, 0.9504], ["Ga", 0.1306, 0.3044, 0.8923], ["O", 0.8343, 0.6609, 0.6186], ["O", 0.2982, 0.1514, 0.9643], ["Ga", 0.0974, 0.976, 0.7597], ["O", 0.5402, 0.8449, 0.663], ["O", 0.3305, 0.5098, 0.813], ["O", 0.6928, 0.3649, 0.619], ["O", 0.4824, 0.9945, 0.6174], ["O", 0.7998, 0.149, 0.9604], ["La", 0.2451, 0.2891, 0.787], ["O", 0.622, 0.6165, 0.7609], ["Ga", 0.9581, 0.4483, 0.7598], ["Ga", 0.6632, 0.5087, 0.637], ["Ga", 0.1158, 0.0009, 0.8882], ["O", 0.2031, 0.4667, 0.9122], ["O", 0.0935, 0.1422, 0.7476], ["O", 0.5259, 0.0294, 0.8062], ["O", 0.7239, 0.915, 0.7846], ["O", 0.9612, 0.4683, 0.839], ["O", 0.8447, 0.53, 0.915], ["O", 0.4982, 0.4374, 0.855], ["O", 0.2497, 0.7208, 0.8287], ["O", 0.7984, 0.155, 0.6194], ["Ga", 0.6627, 0.5197, 0.834], ["O", 0.4268, 0.6607, 0.8713], ["O", 0.146, 0.5735, 0.7709], ["O", 0.7072, 0.3396, 0.7106], ["O", 0.2638, 0.0744, 0.8638], ["La", 0.0869, 0.6997, 0.9271], ["O", 0.1405, 0.1371, 0.6724], ["O", 0.3579, 0.6509, 0.6213], ["O", 0.1444, 0.1599, 0.9109], ["O", 0.7527, 0.9453, 0.911], ["O", 0.9972, 0.8237, 0.9027], ["Ga", 0.44, 0.7755, 0.6947], ["O", 0.1016, 0.0413, 0.7976], ["O", 0.0341, 0.5503, 0.7226], ["O", 0.4533, 0.7491, 0.7824], ["O", 0.4512, 0.1415, 0.7181], ["Ga", 0.7278, 0.7668, 0.6927], ["O", 0.9342, 0.3847, 0.6692], ["O", 0.0439, 0.8006, 0.8291], ["O", 0.9411, 0.2299, 0.8884], ["O", 0.1681, 0.3211, 0.9647], ["Ga", 0.8949, 0.3884, 0.7053], ["O", 0.0353, 0.5037, 0.9605], ["O", 0.6609, 0.862, 0.6178], ["O", 0.1503, 0.9688, 0.7188], ["Ga", 0.1537, 0.1649, 0.9483], ["O", 0.622, 0.0579, 0.7493], ["O", 0.6689, 0.6794, 0.8203], ["O", 0.7333, 0.9839, 0.8479], ["O", 0.983, 0.4631, 0.6189], ["O", 0.3355, 0.6392, 0.9614], ["Ga", 0.2772, 0.6324, 0.7987], ["O", 0.867, 0.944, 0.7009], ["La", 0.835, 0.368, 0.8824], ["La", 0.2882, 0.2431, 0.7156], ["O", 0.6726, 0.1549, 0.6627], ["Ga", 0.8262, 0.6682, 0.8932], ["Ga", 0.5473, 0.1843, 0.6827], ["Ga", 0.8083, 0.3565, 0.8172], ["O", 0.678, 0.3464, 0.9606], ["Ga", 0.1557, 0.1515, 0.6349], ["O", 0.3914, 0.8214, 0.9087], ["O", 0.339, 0.8076, 0.7223], ["O", 0.3101, 0.145, 0.6193], ["Ga", 0.6605, 0.4719, 0.6992], ["La", 0.2752, 0.9753, 0.8163], ["O", 0.6021, 0.3792, 0.6663], ["Ga", 0.3465, 0.2527, 0.8516], ["La", 0.8431, 0.0616, 0.7423], ["O", 0.5395, 0.5143, 0.96], ["O", 0.2632, 0.962, 0.765], ["O", 0.9827, 0.0247, 0.9621], ["La", 0.5993, 0.2663, 0.762], ["O", 0.3051, 0.5002, 0.7415], ["O", 0.4016, 0.2936, 0.7578], ["O", 0.5752, 0.7521, 0.7145], ["Ga", 0.5389, 0.6999, 0.6371], ["Ga", 0.8095, 0.6549, 0.7505], ["O", 0.9847, 0.8069, 0.6692], ["O", 0.3681, 0.2219, 0.8156], ["Ga", 0.3812, 0.5148, 0.8494], ["Ga", 0.8116, 0.9924, 0.9463], ["Ga", 0.7053, 0.5317, 0.9439], ["O", 0.1673, 0.8438, 0.6201], ["O", 0.0089, 0.9865, 0.619], ["Ga", 0.3347, 0.0002, 0.6345], ["O", 0.2846, 0.5996, 0.6897], ["Ga", 0.3142, 0.9597, 0.728], ["Ga", 0.1798, 0.4783, 0.9489], ["O", 0.8068, 0.5837, 0.8598], ["O", 0.4425, 0.9545, 0.8611], ["Ga", 0.6047, 0.719, 0.7891], ["O", 0.4939, 0.4536, 0.7094], ["O", 0.7048, 0.2312, 0.8462], ["O", 0.6529, 0.6615, 0.6613], ["O", 0.8615, 0.6646, 0.9625], ["Ga", 0.4897, 0.5787, 0.7334], ["O", 0.2939, 0.0036, 0.9137], ["O", 0.5258, 0.529, 0.6187], ["O", 0.9167, 0.8288, 0.7637], ["Ga", 0.4499, 0.0051, 0.8984], ["Ga", 0.3274, 0.7525, 0.8704], ["Ga", 0.6604, 0.1835, 0.9461], ["O", 0.374, 0.0401, 0.67], ["Ga", 0.8122, 0.3125, 0.6386], ["Ga", 0.037, 0.9602, 0.6896], ["O", 0.6819, 0.4121, 0.8083], ["Ga", 0.2176, 0.6009, 0.7295], ["O", 0.1622, 0.3087, 0.6206], ["O", 0.1364, 0.6771, 0.8785], ["La", 0.8986, 0.8979, 0.8214], ["Ga", 0.9902, 0.8158, 0.6329], ["La", 0.1617, 0.4934, 0.6491], ["O", 0.4971, 0.0404, 0.963], ["La", 0.5133, 0.6998, 0.9241], ["Ga", 0.0597, 0.6576, 0.8429], ["O", 0.7794, 0.6498, 0.7117], ["O", 0.6706, 0.6244, 0.9131], ["O", 0.6203, 0.16, 0.9089], ["O", 0.9193, 0.29, 0.7333], ["O", 0.8559, 0.3035, 0.7856], ["O", 0.2327, 0.3338, 0.8604], ["Ga", 0.6336, 0.0039, 0.6384], ["O", 0.1902, 0.8483, 0.9647], ["Ga", 0.8426, 0.0385, 0.8793]]}, "definitions": "The barrier for holes is the channel's valence edge less the insulator's, and that for electrons is the insulator's conduction edge less the channel's. By our own rule, the glass's valence edge passes over one filled level for every 20 anions, which in oxides usually puts it 0.2 to 0.7 eV under the highest, and with nitrogen can put it further. Its conduction edge passes over up to as many empty levels that are spread over fewer than ten atoms.", "run_times": ["r²SCAN and HSE06 on the channel's crystal (4 atoms): 11 s on 16 vCPUs (Intel Xeon).", "melt, quench and vibrations of the glass with PET-MAD, 6 runs (115 atoms): 2,805 to 3,115 s each on 4 vCPUs (AMD EPYC).", "r²SCAN relaxation of the glass in the DFT code, 6 runs (115 atoms): 160 to 260 s each on 16 vCPUs (AMD EPYC, Intel Xeon).", "levels of the glass in the DFT code, once with HSE06 and twice with dielectric-dependent PBE0, 6 runs (115 atoms): 448 to 508 s each on 16 vCPUs (AMD EPYC).", "melt and quench of the insulator on the channel with PET-MAD, 10 runs (302 atoms): 1,049 to 3,264 s each on 16 vCPUs (AMD EPYC, Intel Xeon).", "r²SCAN relaxation of the stack in the DFT code, 10 runs (392 atoms): 477 to 1,492 s each on 16 vCPUs (AMD EPYC, Intel Xeon)."]}